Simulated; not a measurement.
{"formula": "Y8Co5", "space_group": "P2_1/c", "property": "altermagnetism and spin splitting", "method": {"name": "r²SCAN", "program": "The DFT code and BoltzTraP2 26.3.1", "known_error": "Its classing of a given order agreed with a second analysis for all 137 antiferromagnets in our tests, and r²SCAN overstated the largest splitting by 40% in the one metal that we set against photoemission (Yang et al., arXiv:2405.12575)."}, "notes": ["These values belong to the calculated collinear order, which may well not be the real one, and another order would have others.", "The remaining notes are on the crystal's structure and ground state.", "r²SCAN puts the magnetic metals Cr, Fe and Co too low in energy beside many of their compounds, so one that has been made can seem unstable, most of all where that element is among its competing phases.", "r²SCAN can give a metal moments that are too large, or that the real one lacks, and can choose the wrong order."], "values": {"is_altermagnet": true, "largest_spin_moment_within_a_sphere_μB": 1.47, "wave_type": "d", "mean_splitting_in_the_top_1_eV_of_filled_states_eV": 0.015, "mean_splitting_in_the_bottom_1_eV_of_empty_states_eV": 0.015, "largest_splitting_in_those_filled_states_eV": 0.09, "largest_spin_polarisation_of_a_current_percent": null, "is_clearly_below_other_sorts_of_order": false, "best_other_order_less_best_altermagnet_meV_per_magnetic_atom": null}, "structure": {"cell": {"a": 7.119, "b": 7.251, "c": 24.562, "beta": 101.61}, "sites": [["Y", "4e", -0.0025, 0.1807, 0.1656], ["Y", "4e", 0.134, 0.0157, 0.5651], ["Y", "4e", 0.1798, 0.6899, 0.197], ["Y", "4e", 0.2246, 0.1573, 0.9431], ["Y", "4e", 0.3269, 0.1807, 0.8002], ["Y", "4e", 0.307, 0.5438, 0.5828], ["Y", "4e", 0.3571, 0.686, 0.9626], ["Y", "4e", 0.478, 0.6754, 0.8249], ["Co", "4e", 0.0173, 0.6432, 0.4834], ["Co", "4e", 0.1273, 0.5216, 0.7734], ["Co", "4e", 0.1724, 0.0517, 0.364], ["Co", "4e", 0.3435, 0.0265, 0.2188], ["Co", "4e", 0.4839, 0.1079, 0.4051]], "relaxed_in": "r²SCAN", "starting_structure": "a measured one from the Crystallography Open Database"}, "ground_state": {"method": "r²SCAN", "program": "dft", "energy_above_hull_meV_per_atom": 42, "magnetic_order": "antiferromagnetic"}, "notes_on_the_results": {"notes": ["In the calculated order, spins are parallel out to 4.00 Å, and opposed in all of the Co2–Co2 pairs at 4.11 Å and in all of the Co4–Co4 pairs at 4.37 Å. An element's sites are numbered as they come in the structure. The real crystal's pattern can be another.", "It is an altermagnet, of d-wave type. No translation or inversion takes one spin's atoms to the other's, but a twofold screw rotation does. So the two spins' bands are split, with a sign that changes across two surfaces through Γ. Of the orders that were searched, the best that isn't an altermagnet came out no higher than it. That compares the best order of each sort on the structure and k-points of the search's rougher runs, and so leaves out what each gains by relaxing. An order that alternates from cell to cell is no altermagnet. For each of the 7 distinct ways to double the cell, the one that is most like this order was also run, with no atom moved from this order's own relaxed structure. The lowest of those, which alternates across the (001) planes, lies 6 meV per Co higher.", "The splittings leave out spin–orbit coupling, and are between each band and the same band of the other spin at its k-point. A mean splitting is over a mesh of 251 k-points that is skewed to keep off the planes where symmetry allows no splitting. The largest splitting found in the top 1 eV of the filled states is 0.090 eV, between −0.03 and +0.06 eV from the Fermi level, at a point near k = (0.29, 0.4, 0.14). Bands are paired in order of energy, which understates a splitting where they cross. By BoltzTraP2, at 300 K and with one relaxation time for both spins, a current is polarised by 2% at most, which is less than the k-mesh resolves. Here k is in the reciprocal axes of the conventional cell."]}, "run_times": {"this_property": ["r²SCAN single point with band energies (52 atoms, 84 k-points, bands at 125 k-points, spin-polarised): 8.1 min on 16 vCPUs (AMD EPYC).", "BoltzTraP2, band interpolation and Boltzmann transport for one spin (52 atoms, 33 bands, 86 irreducible k-points): 3 s on 16 vCPUs (Intel Xeon).", "r²SCAN single point, 8 runs (spin-polarised): from 3.5 min (52 atoms, 64 k-points) to 20 min (104 atoms, 32 k-points) on 16 vCPUs (AMD EPYC), summing to 89 min.", "Together these used 26 vCPU-hours."]}}